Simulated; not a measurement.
{"formula": "Sr2GaAlSe5", "space_group": "Cmc2_1", "property": "point defect", "of": {"defect": "Si on Al's site"}, "method": {"name": "HSE06 supercell at one k-point, with the atoms held where r²SCAN+rVV10 left them after a search in PBEsol, and corrected for its size", "program": "VASP 6.6.1, with our DFT code for the band gap and the permittivities, and pydefect 0.10.1 for the correction"}, "notes": ["Charges from +1 to −1 were calculated, in a supercell of 54 atoms whose images lie 11.0 Å apart. There, at one mean-value k-point, away from Γ, VASP relaxed eleven defect structures with PBEsol, and then, with r²SCAN+rVV10, the best at each charge that the defect held. A relaxation stops, often at its first step in the second functional, once it is predicted to gain under 4 meV more in the first or 8 meV in the second, and that gain is counted. One that runs out of steps may have up to 50 meV left. The size correction (after Kumagai and Oba) uses a static permittivity of 12.5 to 16.3 by axis.", "Only the nearest neighbours are listed, so longer bonds may be left out.", "The remaining notes are on the crystal's structure and ground state.", "The gap in r²SCAN+rVV10 is typically 20 to 30% too narrow, by our tests."], "caution": "Some of these results are doubtful; see the notes after them.", "structure": {"cell": {"a": 3.889, "b": 18.713, "c": 12.404}, "sites": [["Sr", "4a", 0, 0.1156, 0], ["Sr", "4a", 0, 0.1231, 0.3794], ["Ga", "4a", 0, 0.4371, 0.2329], ["Al", "4a", 0, 0.2265, 0.6575], ["Se", "4a", 0, 0.0429, 0.6222], ["Se", "4a", 0, 0.2835, 0.0216], ["Se", "4a", 0, 0.3114, 0.2926], ["Se", "4a", 0, 0.3525, 0.687], ["Se", "4a", 0, 0.4956, 0.4007]], "relaxed_in": "r²SCAN+rVV10", "starting_structure": "a calculated one from the Alexandria database"}, "values": {"host_band_gap_eV": 2.27, "stable_charges": [1, 0, -1], "transition_levels": [{"charges": "+1/0", "above_valence_band_eV": 1.23, "below_conduction_band_eV": 1.03}, {"charges": "0/-1", "above_valence_band_eV": 1.42, "below_conduction_band_eV": 0.85}]}, "ground_state": {"method": "r²SCAN+rVV10", "program": "our DFT code", "energy_above_hull_meV_per_atom": 67, "magnetic_order": "none"}, "notes_on_the_results": {"notes": ["VASP then ran HSE06 on three of the defect's structures and on the perfect cell, with the atoms held. Those are the states that were stable in r²SCAN or might become so, and the hybrid hasn't tested any other charge. The valence-band top is the perfect cell's highest level, moved by r²SCAN's step from its k-point to the true top, and the gap of 2.3 eV is HSE06's by our DFT code.", "As the Fermi level rises through the gap, the defect's charge goes from +1 to 0, then −1. (+1/0) lies 1.23 eV above the valence-band top and 1.03 eV below the conduction-band bottom. (0/−1) lies 1.42 eV above the valence-band top and 0.85 eV below the conduction-band bottom.", "Counting from the valence-band top, the study from r²SCAN+rVV10's energies, in the same gap, has (+1/0) at 1.13 eV; (0/−1) at 1.48 eV.", "At a charge of +1, it has 5 Se at 2.27 to 2.56 Å, where Al had 5 Se at 2.39 to 2.66 Å. At a charge of 0, with one unpaired electron and 36% of the atoms' spin on one Si, it has 5 Se at 2.34 to 2.81 Å, where Al had 5 Se at 2.39 to 2.66 Å. At a charge of −1, it has 5 Se at 2.43 to 2.96 Å, where Al had 5 Se at 2.39 to 2.66 Å.", "The charge 0 is stable by only 0.09 eV, which is within this method's error, so it may not be stable at all."], "on_the_method": {"known_error": "Twenty donors' levels were 0.13 eV from measured ones on average, but the eight deeper than 0.1 eV were 0.3 off and the worst 1.2."}}, "run_times": {"this_property": ["Our DFT code, r²SCAN single point, 2 runs (18 atoms): 13 s (20 k-points) and 39 s (80 k-points) on 4 vCPUs (AMD EPYC).", "Our DFT code, r²SCAN single point with band energies (18 atoms, 20 k-points, bands at 48 k-points): 17 s on 16 vCPUs (AMD EPYC).", "Our DFT code, r²SCAN single point with band energies, 2 runs (18 atoms): 20 s (20 k-points, bands at 8 k-points) and 31 s (81 k-points, bands at 4 k-points) on 4 vCPUs (AMD EPYC).", "Our DFT code, HSE06 single point with band energies (18 atoms, 20 k-points, bands at 1 k-point): 3.3 min on 16 vCPUs (AMD EPYC).", "Our DFT code, r²SCAN DFPT Γ-point phonons, permittivity and Born charges with their ground state (18 atoms, 40 k-points, further k-points of its own for the field's response): 2.8 min on 16 vCPUs (AMD EPYC).", "pydefect, finite-size charge corrections, 12 runs: 2 to 3 s each on 4 vCPUs, summing to 34 s.", "Its runs, timed or not, include those on the perfect crystal, and the semilocal search for the defect's structures."]}}